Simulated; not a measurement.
{"formula": "Cs4ThSe4", "space_group": "C2/m", "property": "relaxed structure and formation energy", "method": {"name": "r²SCAN+rVV10", "program": "our DFT code"}, "notes": ["A learned potential took the relaxation's first steps, and DFT finished it. No distortion of lower symmetry was looked for, except any that an order of spins or orbitals brings, so the crystal may be unstable against one.", "The values with spin–orbit coupling rest on a further run, with no atom moved. All the others leave it out. In our tests on ThN and ThTe, the coupling raised the formation energy by 0.01 eV per atom in our DFT code, but by 0.06 and 0.03 in VASP.", "The hull is built from a list of measured and predicted phases of these elements, in the same method. Most of those were relaxed by a learned potential and then loosely by DFT, which in a few left the potential's cell as it was.", "In our tests the cohesive energies of Th to Cm missed by up to 1 eV per atom.", "A label such as Cs1 counts that element's sites, in the structure's order.", "The formation energy is relative to bcc Cs, fcc Th and trigonal Se.", "Thorium has no stable isotope, so this crystal is radioactive.", "The gap in r²SCAN+rVV10 is typically 20 to 30% too narrow, by our tests."], "caution": "Some of these results are doubtful; see the notes after them.", "values": {"formation_energy_eV_per_atom": -1.6, "energy_above_hull_meV_per_atom": 54, "cohesive_energy_eV_per_atom": 3.85, "band_gap_eV": 2.19, "gap_is_direct": false, "least_direct_gap_eV": 2.45, "density_g_per_cm3": 5.15, "volume_Å3_per_atom": 38.7, "magnetic_order": "none", "formation_energy_with_spin_orbit_eV_per_atom": -1.6, "band_gap_with_spin_orbit_eV": 2.18, "least_direct_gap_with_spin_orbit_eV": 2.42, "dimensions_of_bonding": 3, "is_polar": false, "nearest_neighbours_Å": {"Th–Se": 2.86, "Cs–Se": 3.4}, "neighbours": {"Cs1": "5 Se (2 at 3.40 and 3 at 3.66 Å) [1 more Se at 4.45 Å]", "Cs2": "5 Se at 3.40 to 4.00 Å and 3 Cs at 4.00 Å", "Th": "6 Se (2 at 2.86 and 4 at 3.05 Å) [ThSe₆ octahedron, angles 78 to 102°]", "Se1": "1 Th at 2.86 Å and 5 Cs (4 at 3.40 and 1 at 3.78 Å)", "Se2": "2 Th at 3.05 Å (102° apart) and 5 Cs (1 at 3.53, 3 at 3.66 and 1 at 4.00 Å)"}, "shortest_distances_of_other_pairs_Å": {"Cs–Cs": 3.71}, "lowest_mixture_of_other_formulas": [{"formula": "Cs2ThSe3", "space_group": "C2/m", "share_of_atoms": 0.667, "formation_energy_eV_per_atom": -1.822, "structure_is_from": "Alexandria"}, {"formula": "Cs2Se", "space_group": "Pnma", "share_of_atoms": 0.333, "formation_energy_eV_per_atom": -1.319, "structure_is_from": "the Materials Project"}], "energy_above_that_mixture_meV_per_atom": 54}, "structure": {"cell": {"a": 16.783, "b": 4.73, "c": 9.379, "beta": 110.7}, "sites": [["Cs", "4i", 0.2245, 0, 0.8377], ["Cs", "4i", 0.3857, 0, 0.5216], ["Th", "2a", 0, 0, 0], ["Se", "4i", 0.1564, 0, 0.2549], ["Se", "4i", 0.4362, 0, 0.1352]], "relaxed_in": "r²SCAN+rVV10", "before_relaxation": {"source": "a calculated one from the Alexandria database", "space_group": "C2/m", "cell": {"a": 16.952, "b": 4.651, "c": 12.168, "beta": 121.8}, "sites": [["Cs", "4i", 0.2032, 0, 0.8241], ["Cs", "4i", 0.3801, 0, 0.5971], ["Th", "2a", 0, 0, 0], ["Se", "4i", 0.1751, 0, 0.2485], ["Se", "4i", 0.4323, 0, 0.0877]]}}, "notes_on_the_results": {"notes": ["The crystal's relaxation moved far from the starting structure.", "Through its 6 Se, Th shares edges with 2 Th. That count leaves out Cs.", "No moments survive from a start with parallel spins.", "The band gap is indirect, from a point near k = (1, 0.39, −0.5) to the zone-boundary point k = (1, 0, 0). The least direct gap lies at a point near k = (0.58, 0, 0.08). Here k is in the reciprocal axes of the conventional cell."], "on_the_method": {"known_error": "On compounds with a large volume per atom in our tests, it missed measured formation enthalpies by 0.06 eV per atom and volumes by 1.7% on average. Its competing phases and elements may have used any of our builds. Put on one zero, their energies agreed within 0.13 meV per atom in nine of ten, but about one magnetic run in fifty ended in another state."}}, "run_times": {"relaxation_and_ground_state": ["The learned potential PET-MAD, first guess at the structure, which DFT may not use (9 atoms): 9 s on 4 vCPUs (AMD EPYC).", "Our DFT code, r²SCAN+rVV10 single point, 2 runs (9 atoms): 6 s (24 k-points) and 11 s (30 k-points, spin-polarised) on 4 vCPUs (AMD EPYC).", "Our DFT code, r²SCAN+rVV10 relaxation, 3 runs (9 atoms): from 5 s (108 k-points, 2 steps) to 23 s (30 k-points, 11 steps) on 16 vCPUs, summing to 36 s.", "Our DFT code, r²SCAN+rVV10 single point with band energies (9 atoms, 36 k-points, bands at 66 k-points): 9 s on 16 vCPUs (Intel Xeon).", "Our DFT code, r²SCAN+rVV10 single point with band energies, 2 runs (9 atoms, 36 k-points): 8 s (bands at 11 k-points) and 9 s (bands at 24 k-points) on 4 vCPUs (AMD EPYC).", "Our DFT code, r²SCAN+rVV10+SOC single point with band energies (9 atoms, 24 k-points, bands at 11 k-points): 15 s on 16 vCPUs (Intel Xeon).", "Together these used 19 vCPU-minutes."]}}